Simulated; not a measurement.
{"property": "how strain changes a hop's barrier", "host": "zinc-blende CdTe", "formula": "CdTe", "defect": "an interstitial Mo", "symbol": "Mo_i", "method": "Plane-wave PAW DFT, in a supercell of 256 sites with one k-point away from Γ, Gaussian smearing of 0.01 eV and no symmetry, at 0 K and without vibrations, dispersion or spin–orbit coupling. The starts are the lowest form and the highest saddle of the lowest path for long-range travel that a search with elastic bands had found in r²SCAN, without strain and with an older build. r²SCAN relaxed the atoms to 0.005 eV/Å without strain, and to 0.01 at each strain of the series. The saddle, to twice those forces, came from a minimum-mode search that tested its curvature and order once but not its ends, and was mostly followed by relaxations across that mode and our own Newton steps along it. HSE06 and PBEsol each moved the atoms again, without strain. Each method has its own lattice and elastic constants, and its cutoff's middle is 450 eV in r²SCAN, 390 eV in HSE06 and 390 eV in PBEsol. Each relaxed cell was searched for lower electronic states, with an open shell's net spin held. A strained one starts from the unstrained structure and magnetic order, so another form may come lower under strain. Dipoles come from the stress less the perfect supercell's, averaged over the defect's own symmetry. Charged formation energies have Kumagai and Oba's correction, with r²SCAN's static permittivity and its slope in the strain. Their dipoles take the band edge's own slope, in place of the program's estimated offset. A barrier is a plain difference of energies.", "known_error": "This kind missed its check against measurements. The main methods missed five measured migration volumes, all small, by 93% of their mean size on average. Only one was in a host with a gap, germanium, where r²SCAN has the right sign but over twice the size. No saddle's anisotropy was checked. A migration volume can depend on the supercell's size, mostly in oxides and Ge. In r²SCAN a larger supercell changed 13 of 77 migration volumes by over 10% and 0.5 Å³, with a median of 19% among those. Ten of them were among the 32 in oxides, and two among the five in Ge.", "definitions": "Strain and stress are positive in tension. The conventional cell's a lies along x and its b in the plane of x and y, and tensors are listed as xx, yy, zz, yz, xz and xy. The elastic dipole is minus the formation energy's slope in the strain, with the atoms' chemical potentials fixed. The relaxation volume is that energy's slope in the pressure, where 1 Å³ is 6.24 meV/GPa. It's the crystal's change of volume at a fixed number of sites. An atom's listed neighbours are only its nearest, and may leave out bonds that are over about a tenth longer. A charged defect's values depend on where its electrons go, and have the Fermi level tied to the valence band's top unless they name the conduction band. Where a strain splits either edge, dipoles and slopes take its mean. The barrier is the saddle's energy over the lowest form's, which needn't lie beside it, and leaves out the defect's formation. The migration dipole is the saddle's less the mean over the lowest form's orientations, and a positive migration volume means that pressure raises the barrier. Under biaxial strain the crystal is a film on the named plane with a free face, and under uniaxial stress a bar along the named direction with free sides, both by linear elasticity. Planes or directions that are alike in r²SCAN are listed apart where another method tells them apart. They may be alike only by chance. Otherwise that method's state has less symmetry, or a slight distortion was averaged away in r²SCAN, and then which of them is singled out is arbitrary. Slopes are for the printed orientation under each equivalent plane or direction. The series takes at each sign the one that lowers the energy most, as if the defect could turn, and does so for the form and the saddle separately, so it gives the easiest copy of this hop, which needn't be enough for long-range travel. The barrier's slopes hold only while a strain splits the lowest form's orientations by less than kT.", "notes": ["This charge needn't be the stable one at a given Fermi level."], "host_crystal": {"space_group": "F-43m", "a_b_c_Å": {"r²SCAN": [6.557, 6.557, 6.557], "HSE06": [6.564, 6.564, 6.564], "PBEsol": [6.489, 6.489, 6.489]}, "volume_per_atom_Å3": {"r²SCAN": 35.25, "HSE06": 35.35, "PBEsol": 34.16}, "bulk_modulus_GPa": {"r²SCAN": 40, "HSE06": 40, "PBEsol": 41}, "elastic_constants_in_r²SCAN_GPa": {"C11": 52, "C12": 35, "C44": 20}, "band_gap_eV": {"r²SCAN": 1.17, "HSE06": 1.5, "PBEsol": 0.65}, "gap_under_pressure_meV_per_GPa": {"r²SCAN": 79.7, "HSE06": 86.0, "PBEsol": 70.5}}, "lowest_form": {"charge": 1, "net_spin_μB": 5, "structure_in_r²SCAN": {"point_group_within_0.04_Å": "-43m", "in_words": "One Mo lies between the sites, with 4 Te at 2.92 to 2.93 Å and 6 Cd at 3.32 to 3.33 Å. The largest moments, in μB, are 3.78 on Mo, 0.18 on Te, 0.18 on Te and 0.18 on Te.", "nearest_atoms_Å": ["Mo 0.00 0.00 0.00", "Te 1.69 1.69 1.69", "Te 1.69 -1.69 -1.69", "Te -1.69 1.69 -1.69", "Te -1.69 -1.69 1.69", "Cd 3.32 0.00 0.00", "Cd 0.00 3.32 0.00", "Cd 0.00 0.00 3.32", "Cd 0.00 -3.33 0.00", "Cd -3.33 0.00 0.00", "Cd 0.00 0.00 -3.33"]}, "Bader_charges_and_volumes_in_r²SCAN": "Mo +0.51 e and 24.8 Å³; the perfect host's Cd +0.62 e and 24.9 Å³; the perfect host's Te -0.62 e and 45.6 Å³", "elastic_dipole_eV": {"r²SCAN": [4.4, 4.4, 4.4, 0.0, 0.0, 0.0], "HSE06": [4.4, 4.4, 4.4, 0.0, 0.0, 0.0], "PBEsol": [3.7, 3.7, 3.7, 0.0, 0.0, 0.0]}, "relaxation_volume_Å3": {"r²SCAN": 17.6, "HSE06": 17.9, "PBEsol": 14.3}, "relaxation_volume_with_the_Fermi_level_at_the_conduction_band_Å3": {"r²SCAN": 30.3, "HSE06": 31.7, "PBEsol": 25.6}}, "saddle": {"charge": 1, "net_spin_μB": 5, "structure_in_r²SCAN": {"point_group_within_0.04_Å": "mm2", "in_words": "One Mo lies between the sites, with 4 Cd at 3.01 to 3.10 Å, 1 Te at 3.08 Å, 4 Te at 3.24 Å and 1 Te at 3.46 Å. The largest moments, in μB, are 3.94 on Mo and 0.11 on Te.", "nearest_atoms_Å": ["Mo 0.00 0.00 0.00", "Cd -1.79 1.62 1.79", "Cd 1.79 1.62 -1.79", "Te 0.00 3.08 0.00", "Cd 1.72 -1.93 1.72", "Cd -1.72 -1.93 -1.72", "Te -3.23 -0.16 0.01", "Te 3.23 -0.16 -0.01", "Te -0.01 -0.16 3.23", "Te 0.01 -0.16 -3.23", "Te 0.00 -3.46 0.00"]}, "Bader_charges_and_volumes_in_r²SCAN": "Mo +0.60 e and 22.6 Å³", "elastic_dipole_eV": {"r²SCAN": [3.9, 4.3, 3.9, 0.0, -0.3, 0.0], "HSE06": [3.8, 3.9, 3.8, 0.0, -0.3, 0.0], "PBEsol": [3.0, 4.4, 3.0, 0.0, -0.7, 0.0]}, "relaxation_volume_Å3": {"r²SCAN": 15.9, "HSE06": 15.5, "PBEsol": 13.5}, "relaxation_volume_with_the_Fermi_level_at_the_conduction_band_Å3": {"r²SCAN": 28.7, "HSE06": 29.2, "PBEsol": 24.8}}, "hop": {"largest_moves_between_its_ends": "Mo by (3.3, 0.0, 3.3) Å", "barrier_eV": {"r²SCAN": 0.23, "HSE06": 0.24, "PBEsol": 0.25}, "migration_dipole_eV": {"r²SCAN": [-0.6, -0.2, -0.6, 0.0, -0.3, 0.0], "HSE06": [-0.7, -0.5, -0.7, 0.0, -0.3, 0.0], "PBEsol": [-0.6, 0.7, -0.6, 0.0, -0.7, 0.0]}, "migration_volume_Å3": {"r²SCAN": -1.7, "HSE06": -2.5, "PBEsol": -0.7}, "slopes_of_the_barrier": {"meV_per_%_of_biaxial_strain": {"(0 0 1), (1 0 0)": {"r²SCAN": 0, "HSE06": 3, "PBEsol": -10}, "(0 1 0)": {"r²SCAN": 9, "HSE06": 7, "PBEsol": 23}}, "meV_per_%_of_strain_under_uniaxial_stress": {"[1 1 0], [1 -1 0], [0 1 1], [0 1 -1]": {"r²SCAN": 0, "HSE06": 1, "PBEsol": -5}, "[1 0 -1]": {"r²SCAN": 1, "HSE06": 1, "PBEsol": 5}, "[1 0 1]": {"r²SCAN": 8, "HSE06": 6, "PBEsol": 18}}}, "classical_rates_with_an_assumed_prefactor_of_1e13_per_s": {"at_400_°C": {"log10_of_hops_per_s": {"r²SCAN": 11.3, "HSE06": 11.2, "PBEsol": 11.1}, "factor_at_1_GPa_of_pressure": {"r²SCAN": 1.2, "HSE06": 1.3, "PBEsol": 1.1}, "range_of_the_methods_in_decades": 0.2}}}, "agreement_of_the_methods": "Each of the defect's volumes and slopes has 3 methods. Of the 8 that aren't close to zero, they differ on the sign of 1 (the biaxial slope for the barrier on (0 0 1)), and their range is a median 43% of the largest size.", "series_in_r²SCAN": {"hydrostatic_pressure": {"volume_change_%": [-1.5, 0.0, 1.5], "pressure_GPa": [0.63, 0.0, -0.58], "lowest_form": {"mean_distance_from_Mo_to_its_4_nearest_Te_Å": [2.92, 2.926, 2.932]}, "saddle": {"mean_distance_from_Mo_to_its_4_nearest_Cd_Å": [3.049, 3.058, 3.068]}, "barrier_eV": [0.221, 0.227, 0.234]}, "biaxial_strain_on_(0 0 1)_unless_another_is_named": {"strain_%": [-2.0, -1.0, 0.0, 1.0, 2.0], "stress_GPa": [-0.84, -0.41, 0.0, 0.38, 0.74], "volume_change_per_unit_strain": 0.65, "lowest_form": {"mean_distance_from_Mo_to_its_4_nearest_Te_Å": [2.921, 2.923, 2.926, 2.929, 2.932]}, "saddle": {"plane": ["(0 1 0)", "(0 1 0)", null, "(0 0 1)", "(0 0 1)"], "mean_distance_from_Mo_to_its_4_nearest_Cd_Å": [3.054, 3.057, 3.058, 3.063, 3.066]}, "barrier_eV": [0.191, 0.212, 0.227, 0.214, 0.181]}, "uniaxial_stress_along_[1 1 0]_unless_another_is_named": {"strain_%": [-1.0, 0.0, 1.0], "stress_GPa": [-0.4, 0.0, 0.39], "volume_change_per_unit_strain": 0.33, "lowest_form": {"mean_distance_from_Mo_to_its_4_nearest_Te_Å": [2.925, 2.926, 2.927]}, "saddle": {"direction": ["[1 0 1]", null, "[1 1 0]"], "mean_distance_from_Mo_to_its_4_nearest_Cd_Å": [3.058, 3.058, 3.06]}, "barrier_eV": [0.216, 0.227, 0.225]}}, "run_times": ["r²SCAN relaxation and search for lower states of the perfect supercell, in the DFT code (256 atoms): 874 s on 32 vCPUs (Intel Xeon).", "r²SCAN relaxation and search for lower states, in the DFT code (257 atoms): 1,290 s on 32 vCPUs (Intel Xeon 6975P-C).", "r²SCAN relaxations and searches for lower states under strain of the perfect supercell, in the DFT code, 5 runs (256 atoms): 649 to 2,309 s each on 32 vCPUs (AMD EPYC, AMD EPYC 9755).", "r²SCAN relaxations and searches for lower states under strain, in the DFT code (257 atoms): 11,970 s on 32 vCPUs (AMD EPYC 9755).", "r²SCAN saddle search and search for lower states, in the DFT code (257 atoms): 10,234 s on 32 vCPUs (AMD EPYC 9755).", "r²SCAN saddle searches and searches for lower states under strain, in the DFT code (257 atoms): 13,806 s on 32 vCPUs (AMD EPYC 9755).", "HSE06 relaxation and search for lower states of the perfect supercell, in the DFT code (256 atoms): 171 s on one H100.", "HSE06 relaxation and search for lower states, in the DFT code (257 atoms): 176 s on one H100.", "HSE06 saddle search and search for lower states, in the DFT code (257 atoms): 188 s on one H100.", "PBEsol relaxation and search for lower states of the perfect supercell, in the DFT code (256 atoms): 576 s on 32 vCPUs (AMD EPYC 9755).", "PBEsol relaxation and search for lower states, in the DFT code (257 atoms): 1,043 s on 32 vCPUs (AMD EPYC 9755).", "PBEsol saddle search and search for lower states, in the DFT code (257 atoms): 785 s on 32 vCPUs (Intel Xeon 6975P-C)."]}